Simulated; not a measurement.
{"formula": "BaCe2CoS5", "space_group": "I4/mcm", "property": "effective masses", "method": {"name": "r²SCAN without spin–orbit coupling or phonons, as the bare bands' conductivity masses, averaged over each edge's carriers at 300 K", "program": "The DFT code and BoltzTraP2 26.3.1"}, "notes": ["A carrier's mass is the harmonic mean over directions.", "The distance to the next band is the least at one k-point, among the states within 0.1 eV of the edge.", "The masses are averaged over magnetic domains.", "The moments are held in their order, which a real crystal may have lost at 300 K. Another order, even of nearly the same energy, can halve or double a heavy mass.", "Values are capped at 50 mₑ. A heavier mass is only rough, and the interpolation's noise can make it far too light.", "The remaining notes are on the crystal's structure and ground state.", "r²SCAN leaves the 4f electron of trivalent Ce at the Fermi level, which can make an insulator a metal. A partly filled 4f shell has several states in r²SCAN, and a calculation can end in one that is up to 0.1 eV per atom above the lowest.", "Beside the open 4f shell of trivalent Ce, Eu or Yb, the gap in r²SCAN usually opens at the 4f levels, and was 4 to 8 times too narrow in our tests on five oxides.", "r²SCAN can choose the wrong magnetic order, or give one to a crystal that really has none."], "caution": "Some of these results are doubtful; see the notes after them.", "values": {"electron_mass_mₑ": 3.3, "electron_masses_by_direction_mₑ": {"in the ab plane": 4.3, "along c": 2.2}, "electron_density_of_states_mass_mₑ": 3.0, "effective_density_of_conduction_states_at_300_K_per_cm3": 1.3e+20, "distance_to_the_next_conduction_band_of_its_spin_eV": 0.1, "hole_mass_mₑ": "over 50", "hole_masses_by_direction_mₑ": {"in the ab plane": "over 50", "along c": "over 50"}, "hole_density_of_states_mass_mₑ": 22, "effective_density_of_valence_states_at_300_K_per_cm3": 2.6e+21, "distance_to_the_next_valence_band_of_its_spin_eV": 0.0}, "structure": {"cell": {"a": 7.897, "c": 13.536}, "sites": [["Ba", "4a", 0, 0, 0.25], ["Ce", "8h", 0.163, 0.663, 0], ["Co", "4b", 0, 0.5, 0.25], ["S", "4c", 0, 0, 0], ["S", "16l", 0.147, 0.647, 0.3639]], "relaxed_in": "r²SCAN", "starting_structure": "a measured one from the Crystallography Open Database"}, "ground_state": {"method": "r²SCAN", "program": "dft", "energy_above_hull_meV_per_atom": 0, "magnetic_order": "antiferromagnetic", "kind_of_order_is_decided_in_this_method": false}, "notes_on_the_results": {"notes": ["Holes: 140 mₑ in the ab plane and 210 along c, with a harmonic mean of 160. Their density-of-states mass, with all bands and valleys, is 22.2 mₑ. At the edge's own wavevector, the next band of its spin lies 0.04 eV lower. Among the states within 0.1 eV of the edge, that vertical distance falls to zero.", "The gap of these bands, 0.29 eV, is well under HSE06's, 2.31, but HSE06 can overstate the gaps of such compounds, so either may be the nearer.", "The real crystal may be a metal, without these band edges.", "The conduction band may be cerium's 4f, which r²SCAN misplaces.", "The magnetic cell is twice as large as the crystal's primitive cell. That folds the bands, so the next band can be the same one, brought from another wavevector.", "The remaining notes are on the crystal's structure and ground state.", "The magnetic order is undecided, since the lowest states are too close to rank with confidence.", "In its magnetic order, a distortion shifts atoms by up to 0.02 Å, which is averaged out in the structure that is given."], "on_the_method": {"known_error": "We have no test on magnets or on bands as narrow as its electrons' and holes', whose masses depend strongly on the functional, and whose real carriers often hop as small polarons."}}, "run_times": {"this_property": ["r²SCAN single point with band energies, with its SCF unconverged (36 atoms, 128 k-points, bands at 26 k-points, spin-polarised): 10 min on 16 vCPUs (AMD EPYC).", "r²SCAN single point with band energies, 7 runs (36 atoms, 128 k-points, spin-polarised): from 17 min (bands at 26 k-points) to 32 min (bands at 320 k-points) on 32 vCPUs (AMD EPYC), summing to 3.1 h.", "BoltzTraP2, band interpolation and Boltzmann transport (36 atoms, 16 bands, 384 irreducible k-points): 13 s on 4 vCPUs (AMD EPYC).", "Together these used 101 vCPU-hours."]}}